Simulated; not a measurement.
{"step": "AlH2F* → AlH2* + F*", "face": "CoAl(110)", "about": "Part of a network of reactions for the thermal atomic layer deposition of CoAl on itself. The slab was cut from the crystal at rev-vdW-DF2's lattice (a = 2.839 Å), and is 6.2 Å thick, with its lowest 50% of atoms held and Al and Co outermost. It's the face that NiAl and RhAl have lowest in rev-vdW-DF2, and its surface energy is 5% above that of CoAl's own lowest, (210), at the middle of the film's range of chemical potentials. In rev-vdW-DF2's tests of this slab with Cl, CO and an adatom, a finer k-mesh than the energies' moved an energy of adsorption by up to 0.02 eV (0.8%), a wider cell (where the site was the same) by 0.006 eV (0.3%), and more held layers by 0.04 eV (1.9%), where the percentages are of those energies' mean size. The clean slab has no moment in rev-vdW-DF2, but r²SCAN+rVV10 has a magnetic state that is 41 meV an atom lower, which isn't used.", "method": "Plane-wave PAW DFT in our DFT code. rev-vdW-DF2 made the structures and vibrations, from starts that learned potentials proposed, and r²SCAN+rVV10, optB88-vdW and RPBE are single points on those structures. optB88-vdW is close kin to rev-vdW-DF2, so their agreement shows little, and RPBE has no dispersion, so it binds large fragments too weakly. A star marks what is adsorbed. Each fragment is alone in its cell on a clean face, where a film that grows is crowded and rough. Energies are electronic, with no zero-point energy unless they say so. The slab is Al32Co32, with its lowest 32 atoms held, in a cell of 0.91 nm² by 22.5 Å, with a dipole correction. Its k-mesh is 2×2 shifted for structures and 3×3 shifted for energies, which are extrapolated from a Gaussian smearing of 0.2 eV. Each energy had a search for lower electronic states. rev-vdW-DF2's also tested for a magnet, and the other methods have spin only where it found one. Wavenumbers are with the slab held still, so by the reduced mass the stretch of a bond to one of its atoms is too low, by up to about half where that atom is much the lighter. Reactants and products are each at their lowest found, and apart, from runs that aren't among those timed here. Free molecules and solids were relaxed in rev-vdW-DF2 too, in cells and meshes of their own, and each method has one cutoff for them and the slab. Atoms count as bonded within 1.22 times the sum of their covalent radii plus 0.1 Å, and hollows of different stacking aren't told apart.", "search": "The learned potential PET-MAD began 18 scans and 40 guesses with the bonds half made, and refined the lowest, which it also tried at 24 other places. Another learned potential climbed from 32 copies of the lowest tops. DFT tried 1 of the lowest paths, and a lower one may exist. Moves between sites and conformers are taken to be faster than the step. One calculator jumped between all these structures, which is the likely cause of any warning on its trajectory's energy.", "known_errors": ["Against 15 barriers of small molecules on Ru, Rh, Ir and NiAl, derived from measurements (three are those of functionals that match molecular beams, one of them RPBE), the mean absolute error was 0.41 eV (46% of the mean size) in rev-vdW-DF2, 0.50 (55%) in r²SCAN+rVV10, 0.35 (39%) in optB88-vdW and 0.16 (18%) in RPBE. On average rev-vdW-DF2 put the 7 from the gas 0.56 eV (77%) too low, the 5 splittings on the surface 0.29 eV (31%) too low and the 3 recombinations 0.28 eV (22%) too high. In rev-vdW-DF2, 29 differences between them of over 0.2 eV (0.87 on average) were 58% off, and 86% had the right sign. So rev-vdW-DF2 missed our pass mark (0.2 eV and 25%, with differences under 50% off and 85% right in sign). RPBE met it. Trends between faces are barely tested. No measured case had a halogen, a precursor or a large ligand, or was on Mo or a silicide.", "In all 26 whole reactions that were checked against tabulated enthalpies (of metal halides, carbonyls and RuO₄), all four methods put the way from the gaseous precursor to the film too far uphill, by a mean 1.6 to 1.9 eV a molecule (47% to 57% of the mean size). Their spread doesn't show this error, and how it's shared among the steps is unknown.", "A random 162 steps were searched again on PET-MAD alone, about three times as hard and from another seed. In rev-vdW-DF2 its top was over 0.1 eV lower (about 14% of a typical barrier) in 24, and that much higher in 11. Only 10 of the lower ones were converged saddles that lead to the products, and those were at most 0.5 eV lower.", "As a test of the program alone, VASP made r²SCAN+rVV10 single points on the same structures for 1099 steps of smaller fragments without spin. Its barriers differed from our DFT code's by a mean 0.004 eV (0.6% of their mean size), and by at most 0.03."], "outcome": "The top is a saddle that was converged on DFT's forces, with a negative curvature along its mode. DFT relaxations from its two sides gave the structures before and after it. Those could stop at 0.05 eV/Å, so either may be a shelf and no true minimum.", "top_above_the_reactants_eV": {"rev-vdW-DF2": 1.37, "r²SCAN+rVV10": 1.46, "optB88-vdW": 1.27, "RPBE": 1.49, "range": "0.22 eV, 16% of their mean size (0.19 eV without RPBE)"}, "top_above_the_free_molecule_eV": {"rev-vdW-DF2": -2.08, "r²SCAN+rVV10": -2.55, "optB88-vdW": -1.98, "RPBE": -1.45, "range": "1.10 eV, 55% of their mean size (0.57 eV without RPBE)", "signs": "agree"}, "reaction_energy_eV": {"rev-vdW-DF2": 1.35, "r²SCAN+rVV10": 1.42, "optB88-vdW": 1.25, "RPBE": 1.47, "range": "0.22 eV, 16% of their mean size (0.17 eV without RPBE)", "signs": "agree"}, "rates": {"about": "By transition-state theory, at kT/h over the highest in free energy of the top and the two sides, with no tunnelling, diffusion or count of equivalent paths. Where two fragments meet, a constant is per site, and is to be multiplied by both coverages. The adsorbate's atoms vibrate harmonically on a rigid slab, with imaginary modes and those under 50 cm⁻¹ raised to that, which understates the entropy of what is loosely bound.", "°C": [200, 300, 400], "forward": {"rev-vdW-DF2_zero_point_change_to_the_top_eV": 0.0, "rev-vdW-DF2_prefactor_over_the_top_at_300_°C_per_s": "1.3e+12", "log10_rate_constant_per_s": {"rev-vdW-DF2": [-2.5, 0.0, 1.8], "r²SCAN+rVV10": [-3.5, -0.7, 1.2], "optB88-vdW": [-1.4, 0.9, 2.6], "RPBE": [-3.7, -1.0, 1.0], "range": [2.3, 1.9, 1.6], "range_without_RPBE": [2.1, 1.6, 1.4]}}, "backward": {"rev-vdW-DF2_zero_point_change_to_the_top_eV": 0.0, "rev-vdW-DF2_prefactor_over_the_top_at_300_°C_per_s": "3.1e+12", "log10_rate_constant_per_s": {"rev-vdW-DF2": [12.3, 12.3, 12.4], "r²SCAN+rVV10": [12.1, 12.2, 12.2], "optB88-vdW": [12.4, 12.4, 12.4], "RPBE": [12.3, 12.4, 12.4], "range": [0.3, 0.2, 0.2], "range_without_RPBE": [0.3, 0.2, 0.2]}}, "from_the_gas": {"about": "Of an ideal gas that is trapped at every collision, and then either leaves or takes this step, on 15 sites a nm².", "collisions_per_site_and_s_at_10_Pa": [12000.0, 11000.0, 9800.0], "log10_chance_per_collision": {"rev-vdW-DF2": [0.0, 0.0, 0.0], "r²SCAN+rVV10": [0.0, 0.0, 0.0], "optB88-vdW": [0.0, 0.0, 0.0], "RPBE": [0.0, 0.0, 0.0], "range": [0.0, 0.0, 0.0], "range_without_RPBE": [0.0, 0.0, 0.0]}}}, "in_rev-vdW-DF2": {"apart": {"AlH2F*": "Al to 2 Al and 2 Co; H to 1 Co (×2)", "AlH2*": "Al to 2 Al and 2 Co; H to 1 Co", "F*": "F to 1 Al and 1 Co"}, "along_the_path": {"before": {"eV_against_the_top_on_the_structures_mesh": -0.66, "parting_Al1–F2_Å": 1.82, "bonded": "Al to 2 Al and 2 Co; F to 1 Al; H to 1 Co"}, "top": {"eV_against_the_top_on_the_structures_mesh": 0.0, "parting_Al1–F2_Å": 2.79, "bonded": "Al to 2 Al and 2 Co; F to 1 Al; H to 1 Co"}, "after": {"eV_against_the_top_on_the_structures_mesh": -0.01, "parting_Al1–F2_Å": 3.01, "bonded": "Al to 2 Al and 2 Co; F to 1 Al and 1 Co; H to 1 Co"}}, "at_the_top": {"bonds_to_the_slab_Å": {"Al1–Co(s)": [2.35, 2.4], "Al1–Al(s)": [2.74, 2.8], "F2–Al(s)": [1.79], "H4–Co(s)": [1.53]}, "own_bonds_Å": {"Al1–H3": 1.58, "Al1–H4": 1.96}, "bader_charge_e": -0.17, "bader_charges_e": {"Al1": 1.78, "F2": -0.87, "H3": -0.68, "H4": -0.39}, "work_function_eV": {"clean": 5.0, "with_it": 5.13}, "d_band_centre_of_the_bonded_atoms_when_clean_eV": -0.72, "largest_move_of_a_slab_atom_Å": 0.11, "wavenumbers_cm-1": "96i 112 160 165 298 317 415 448 473 678 1758 1896", "structure_Å": "Al1 0.00 0.00 1.79; F2 2.55 -1.11 1.51; H3 -0.03 0.05 3.37; H4 1.26 1.44 1.36; Al(s) -1.68 1.24 -0.08; Al(s) 1.66 -1.17 -0.05; Co(s) 0.83 1.23 -0.10; Co(s) -0.79 -1.09 -0.14"}}, "notes": ["No barrier was sought between the gas and its adsorbed state."], "run_times": ["a search for a fragment's poses with the learned potential PET-MAD (68 atoms): 211 s on 16 vCPUs (Intel Xeon).", "a search for a step's saddles with the learned potential PET-MAD (68 atoms): 974 s on 16 vCPUs (AMD EPYC).", "rev-vdW-DF2 search for a saddle and its ends in our DFT code, with the learned potential PET-MAD choosing the steps (68 atoms): 163 s on 16 vCPUs (AMD EPYC).", "rev-vdW-DF2 relaxation of a slab in our DFT code (64 atoms): 17 s on 16 vCPUs (AMD EPYC).", "rev-vdW-DF2 single point on a slab in our DFT code, with a search for lower electronic states, 3 runs (64 to 68 atoms): 11 to 462 s each on 16 vCPUs (AMD EPYC).", "r²SCAN+rVV10 single point on a slab in our DFT code, with a search for lower electronic states, 2 runs (64 to 68 atoms): 62 to 82 s each on 16 vCPUs (AMD EPYC).", "optB88-vdW single point on a slab in our DFT code, with a search for lower electronic states, 2 runs (64 to 68 atoms): 23 to 31 s each on 16 vCPUs (AMD EPYC).", "RPBE single point on a slab in our DFT code, with a search for lower electronic states, 2 runs (64 to 68 atoms): 15 to 26 s each on 16 vCPUs (AMD EPYC, Intel Xeon).", "searches for saddles and their ends with a learned potential, and not DFT (68 atoms): 13 s on one shared H100.", "rev-vdW-DF2 force constants of an adsorbate by finite differences in our DFT code (68 atoms): 166 s on 16 vCPUs (AMD EPYC)."]}